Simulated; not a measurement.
{"material": "CuZn(110) on BeO(10−10) (wurtzite structure)", "family": "metal films on oxides and halides", "design": {"metal": "CuZn(110)", "substrate": "BeO(10-10)"}, "interface": "CuZn(110) on BeO(10−10) (wurtzite structure)", "metal_structure": "caesium chloride", "model": "A clean film on a clean face, at 0 K. It is strained to a common cell with at least six of its atoms to a layer, and never to a smaller one or a multiple of that, even where the two lattices match, so it usually meets the face at many different sites. The work of adhesion is the work to part them, or twice the metal's surface energy if that is less. The contact angle follows from it by the Young–Dupré equation.", "method": "r²SCAN+rVV10 with PAW at 450 eV, in the DFT code. The learned potential PET-MAD searched for the face's reconstruction and the film's placing, and DFT relaxed the lowest that it found, with the ceramic's lower half held and the film's outer layers rigid. There is no dipole correction. Each material's crystal and surface energy, and an insulator's band edges, were calculated once beforehand, and aren't among this design's timed runs.", "check_against_measurements": {"summary": "The work of adhesion was compared with published wetting, mostly read at second hand (Harding 1970, Ogino 1973, Li 1992, Gladkikh 2015, and others). Nearly all is of liquid drops, whose works were divided by 0.78, the median ratio of the liquids' measured tensions to the calculated surface energies. On 46 pairs, changes were 0.73 J/m² off, against 0.84 for predicting none, but changes of substrate alone were no better than predicting none, and Fe, Co and Ni on silica came out about 1 J/m² too low. So the least change is supported only for a change of metal. A single contact angle, fitted to all pairs, does better, at 0.60. Pairs that reacted in the laboratory were left out, though some are allowed here, such as Ti on MgO. The angle was not scored, and the height and the barrier are unchecked. Three pairs that were found later, on Y₂O₃ and BaTiO₃, were missed by 0.4 to 0.6 J/m², and leave those figures nearly as they are. Only 16 of the listed crystals were compared, so the rest are unchecked, as are films of Sb, Bi and compounds.", "properties": {"work of adhesion": {"bar": "missed, with an error in a change of 0.73 J/m² where at most 0.45 was allowed, and 73% of signs right where 80% were needed", "least_change_taken_as_resolved": "0.8 J/m²"}}, "failed": {"a work of adhesion's change between two substrates": "an error in a change of 0.68 J/m², against a bar of 0.45 and 0.60 for predicting no change"}}, "warnings": ["The film is perfectly ordered, and none of its elements is let gather at a face. Its contact angle is only formal."], "caution": "Some of these results are doubtful; see the notes after them.", "work_of_adhesion_J_per_m2": 0.62, "work_to_part_J_per_m2": 0.62, "work_to_part_before_sides_relax_J_per_m2": 0.99, "work_to_part_by_PET_MAD_J_per_m2": 0.47, "given_back_as_sides_relax_J_per_m2": {"film": 0.13, "ceramic": 0.24}, "contact_angle_degrees": 128, "metal_surface_energy_J_per_m2": 1.61, "ceramic_surface_energy_mean_of_both_faces_J_per_m2": 1.71, "first_layer_above_highest_ceramic_atom_angstrom": 2.36, "first_layer_to_nearest_ceramic_atom": {"Cu–Be": {"least_angstrom": 2.77, "mean_angstrom": 2.92, "film_atoms": 5, "film_atoms_near_the_least": 5, "near_means_within_angstrom": 0.35}, "Cu–O": {"least_angstrom": 2.24, "mean_angstrom": 2.83, "film_atoms": 5, "film_atoms_near_the_least": 2, "near_means_within_angstrom": 0.35}, "Zn–Be": {"least_angstrom": 2.72, "mean_angstrom": 2.87, "film_atoms": 5, "film_atoms_near_the_least": 5, "near_means_within_angstrom": 0.35}, "Zn–O": {"least_angstrom": 2.12, "mean_angstrom": 2.57, "film_atoms": 5, "film_atoms_near_the_least": 3, "near_means_within_angstrom": 0.35}}, "in_the_top_angstrom_of_a_cell_of_the_bare_face": "2 O and 2 Be", "area_angstrom2": 58.6, "film_principal_strains": [0.0193, -0.0374], "angle_as_laid_between_film_shortest_in_plane_bond_and_face_shortest_repeat_degrees": 10.2, "k_mesh": [5, 2, 1], "electron_barrier_with_HSE06_edges_eV": 5.07, "ceramic_HSE06_gap_on_its_mesh_eV": 9.63, "barrier_range_over_the_middle_atoms_eV": 0.55, "barrier_definition": "The bulk's HSE06 conduction edge, lined up on the electrostatic potential at the slab's middle atoms, less the slab's r²SCAN+rVV10 Fermi level. The range is the span of those atoms' line-ups. That span is between single sites of a thin, relaxed slab, and isn't the mean's error. In 173 test designs the innermost atoms alone moved the mean by at most about 0.25 eV.", "bulk_HSE06_and_r2SCAN_edges_seconds_on_16_CPUs": 11, "crystals": ["CuZn is indexed in Pm-3m, with a = 2.906 Å, as DFT relaxed it. It started from the Crystallography Open Database's entry 9008814, which PET-MAD relaxed first."], "structure_relaxed_by_PET_MAD": {"cell_angstrom": [[2.687, 4.362, 0.0], [-10.747, 4.362, 0.0], [0.0, 0.0, 27.293]], "elements": ["Be", "Be", "Be", "Be", "Be", "O", "O", "O", "O", "O", "Be", "Be", "Be", "Be", "Be", "O", "O", "O", "O", "O", "Be", "Be", "Be", "Be", "Be", "O", "O", "O", "O", "O", "Be", "Be", "Be", "Be", "Be", "O", "O", "O", "O", "O", "Be", "Be", "Be", "Be", "Be", "O", "O", "O", "O", "O", "Be", "Be", "Be", "Be", "Be", "O", "O", "O", "O", "O", "Be", "Be", "Be", "Be", "Be", "O", "O", "O", "O", "O", "Be", "Be", "Be", "Be", "Be", "O", "O", "O", "O", "O", "Zn", "Zn", "Zn", "Zn", "Zn", "Cu", "Cu", "Cu", "Cu", "Cu", "Zn", "Zn", "Zn", "Zn", "Zn", "Cu", "Cu", "Cu", "Cu", "Cu", "Zn", "Zn", "Zn", "Zn", "Zn", "Cu", "Cu", "Cu", "Cu", "Cu", "Zn", "Zn", "Zn", "Zn", "Zn", "Cu", "Cu", "Cu", "Cu", "Cu"], "positions_angstrom": [[-5.374, 3.52, 5.75], [-2.687, 3.52, 5.75], [-0.0, 3.52, 5.75], [-8.06, 3.52, 5.75], [-8.06, 7.883, 5.75], [-5.374, 6.415, 5.5], [-2.688, 6.415, 5.5], [-2.688, 2.053, 5.5], [-8.061, 6.415, 5.5], [-0.001, 2.053, 5.5], [-6.717, 5.857, 6.079], [-4.031, 5.857, 6.079], [-1.344, 5.857, 6.079], [-9.404, 5.857, 6.079], [-1.344, 1.495, 6.079], [-9.404, 4.211, 6.15], [-6.718, 4.211, 6.15], [-4.031, 4.211, 6.15], [1.342, 4.211, 6.15], [-1.344, 4.211, 6.15], [-6.717, 4.408, 7.84], [-4.03, 4.408, 7.84], [-1.344, 4.408, 7.84], [-9.404, 4.408, 7.84], [1.343, 4.408, 7.84], [-6.717, 6.016, 7.819], [-4.03, 6.016, 7.819], [-4.03, 1.653, 7.819], [-9.404, 6.016, 7.819], [-1.344, 1.653, 7.819], [-5.373, 6.549, 8.544], [-5.373, 2.186, 8.544], [-2.687, 2.186, 8.544], [-8.06, 6.549, 8.544], [-0.0, 2.186, 8.544], [-8.06, 3.834, 8.544], [-5.373, 3.834, 8.544], [-2.687, 3.834, 8.544], [-8.06, 8.196, 8.544], [-0.0, 3.834, 8.544], [-5.377, 4.371, 10.12], [-2.69, 4.374, 10.115], [0.001, 4.373, 10.115], [-8.06, 4.371, 10.124], [0.002, 0.01, 10.119], [-5.375, 6.007, 10.15], [-2.69, 6.008, 10.148], [-2.686, 1.645, 10.143], [-8.059, 6.007, 10.152], [0.002, 1.644, 10.145], [-6.715, 6.576, 10.832], [-4.033, 6.571, 10.836], [-4.03, 2.211, 10.825], [1.341, 2.209, 10.832], [-1.342, 2.207, 10.827], [-9.402, 3.831, 10.862], [-6.718, 3.827, 10.866], [-4.033, 3.832, 10.851], [1.345, 3.829, 10.853], [-1.344, 3.83, 10.846], [-6.717, 3.686, 12.533], [-4.044, 3.694, 12.507], [-1.342, 3.698, 12.49], [-6.718, 8.057, 12.529], [1.354, 3.701, 12.506], [-6.715, 6.418, 12.547], [-4.038, 6.411, 12.56], [-4.031, 2.056, 12.524], [-9.406, 6.424, 12.551], [-1.341, 2.063, 12.532], [-5.385, 5.769, 13.096], [-2.679, 5.797, 13.077], [-2.687, 1.456, 13.1], [-8.057, 5.788, 13.058], [-0.008, 1.435, 13.113], [-8.06, 4.26, 13.184], [-5.377, 4.24, 13.184], [-2.69, 4.255, 13.151], [-8.059, 8.625, 13.174], [0.002, 4.272, 13.145], [-6.659, 10.827, 15.606], [-10.729, 8.563, 15.242], [-10.796, 12.752, 15.262], [-14.785, 10.631, 15.636], [-5.35, 8.564, 15.382], [-6.698, 6.387, 15.652], [-8.029, 8.643, 15.349], [-9.402, 10.732, 15.567], [-12.104, 10.602, 15.59], [-13.438, 12.82, 15.428], [-7.214, 7.852, 17.598], [-8.206, 10.42, 17.69], [-12.026, 8.646, 17.568], [-13.182, 11.249, 17.679], [-14.113, 13.862, 17.649], [-5.748, 9.97, 17.71], [-9.59, 8.304, 17.492], [-10.703, 10.829, 17.695], [-11.762, 13.326, 17.555], [-15.589, 11.763, 17.667], [-6.324, 11.298, 19.737], [-10.086, 9.553, 19.737], [-11.161, 12.171, 19.737], [-14.922, 10.426, 19.737], [-5.25, 8.681, 19.737], [-6.593, 6.499, 19.737], [-7.668, 9.117, 19.737], [-8.743, 11.734, 19.737], [-12.504, 9.989, 19.737], [-13.579, 12.607, 19.737], [-7.131, 7.808, 21.792], [-8.205, 10.426, 21.792], [-11.967, 8.681, 21.792], [-13.041, 11.298, 21.792], [-14.116, 13.916, 21.792], [-5.787, 9.989, 21.792], [-9.548, 8.244, 21.792], [-10.623, 10.862, 21.792], [-11.698, 13.479, 21.792], [-15.459, 11.734, 21.792]]}, "structure_relaxed_by_DFT": {"cell_angstrom": [[2.687, 4.362, 0.0], [-10.747, 4.362, 0.0], [0.0, 0.0, 27.293]], "elements": ["Be", "Be", "Be", "Be", "Be", "O", "O", "O", "O", "O", "Be", "Be", "Be", "Be", "Be", "O", "O", "O", "O", "O", "Be", "Be", "Be", "Be", "Be", "O", "O", "O", "O", "O", "Be", "Be", "Be", "Be", "Be", "O", "O", "O", "O", "O", "Be", "Be", "Be", "Be", "Be", "O", "O", "O", "O", "O", "Be", "Be", "Be", "Be", "Be", "O", "O", "O", "O", "O", "Be", "Be", "Be", "Be", "Be", "O", "O", "O", "O", "O", "Be", "Be", "Be", "Be", "Be", "O", "O", "O", "O", "O", "Zn", "Zn", "Zn", "Zn", "Zn", "Cu", "Cu", "Cu", "Cu", "Cu", "Zn", "Zn", "Zn", "Zn", "Zn", "Cu", "Cu", "Cu", "Cu", "Cu", "Zn", "Zn", "Zn", "Zn", "Zn", "Cu", "Cu", "Cu", "Cu", "Cu", "Zn", "Zn", "Zn", "Zn", "Zn", "Cu", "Cu", "Cu", "Cu", "Cu"], "positions_angstrom": [[-5.374, 3.52, 5.75], [-2.687, 3.52, 5.75], [-0.0, 3.52, 5.75], [-8.06, 3.52, 5.75], [-8.06, 7.883, 5.75], [-5.374, 6.415, 5.5], [-2.688, 6.415, 5.5], [-2.688, 2.053, 5.5], [-8.061, 6.415, 5.5], [-0.001, 2.053, 5.5], [-6.717, 5.857, 6.079], [-4.031, 5.857, 6.079], [-1.344, 5.857, 6.079], [-9.404, 5.857, 6.079], [-1.344, 1.495, 6.079], [-9.404, 4.211, 6.15], [-6.718, 4.211, 6.15], [-4.031, 4.211, 6.15], [1.342, 4.211, 6.15], [-1.344, 4.211, 6.15], [-6.717, 4.408, 7.84], [-4.03, 4.408, 7.84], [-1.344, 4.408, 7.84], [-9.404, 4.408, 7.84], [1.343, 4.408, 7.84], [-6.717, 6.016, 7.819], [-4.03, 6.016, 7.819], [-4.03, 1.653, 7.819], [-9.404, 6.016, 7.819], [-1.344, 1.653, 7.819], [-5.373, 6.549, 8.544], [-5.373, 2.186, 8.544], [-2.687, 2.186, 8.544], [-8.06, 6.549, 8.544], [-0.0, 2.186, 8.544], [-8.06, 3.834, 8.544], [-5.373, 3.834, 8.544], [-2.687, 3.834, 8.544], [-8.06, 8.196, 8.544], [-0.0, 3.834, 8.544], [-5.378, 4.371, 10.133], [-2.692, 4.373, 10.127], [-0.001, 4.373, 10.127], [-8.061, 4.371, 10.135], [0.002, 0.01, 10.131], [-5.377, 6.011, 10.136], [-2.691, 6.011, 10.135], [-2.689, 1.648, 10.132], [-8.061, 6.011, 10.138], [-0.0, 1.649, 10.134], [-6.717, 6.568, 10.845], [-4.035, 6.565, 10.844], [-4.032, 2.203, 10.838], [1.341, 2.203, 10.84], [-1.346, 2.2, 10.838], [-9.405, 3.833, 10.851], [-6.72, 3.829, 10.851], [-4.034, 3.832, 10.842], [1.344, 3.833, 10.842], [-1.346, 3.833, 10.838], [-6.718, 3.688, 12.545], [-4.05, 3.694, 12.524], [-1.349, 3.698, 12.504], [-6.719, 8.057, 12.544], [1.352, 3.702, 12.518], [-6.718, 6.412, 12.524], [-4.041, 6.404, 12.528], [-4.037, 2.048, 12.509], [-9.406, 6.417, 12.52], [-1.346, 2.055, 12.51], [-5.385, 5.766, 13.09], [-2.689, 5.792, 13.076], [-2.691, 1.453, 13.106], [-8.061, 5.787, 13.066], [-0.008, 1.432, 13.096], [-8.062, 4.257, 13.162], [-5.38, 4.241, 13.158], [-2.694, 4.251, 13.137], [-8.062, 8.625, 13.155], [-0.002, 4.264, 13.126], [-6.66, 10.799, 15.639], [-10.749, 8.497, 15.241], [-10.827, 12.68, 15.294], [-14.813, 10.574, 15.676], [-5.358, 8.534, 15.423], [-6.716, 6.362, 15.714], [-8.019, 8.606, 15.391], [-9.434, 10.661, 15.655], [-12.11, 10.53, 15.671], [-13.46, 12.755, 15.543], [-7.175, 7.877, 17.644], [-8.167, 10.458, 17.756], [-12.003, 8.627, 17.582], [-13.171, 11.234, 17.735], [-14.076, 13.89, 17.716], [-5.712, 9.998, 17.767], [-9.558, 8.341, 17.511], [-10.694, 10.826, 17.783], [-11.732, 13.323, 17.625], [-15.544, 11.788, 17.712], [-6.331, 11.295, 19.796], [-10.092, 9.55, 19.796], [-11.167, 12.167, 19.796], [-14.928, 10.422, 19.796], [-5.256, 8.677, 19.796], [-6.6, 6.496, 19.796], [-7.674, 9.114, 19.796], [-8.749, 11.731, 19.796], [-12.51, 9.986, 19.796], [-13.585, 12.604, 19.796], [-7.137, 7.805, 21.851], [-8.212, 10.422, 21.851], [-11.973, 8.677, 21.851], [-13.048, 11.295, 21.851], [-14.122, 13.912, 21.851], [-5.794, 9.986, 21.851], [-9.555, 8.241, 21.851], [-10.63, 10.858, 21.851], [-11.704, 13.476, 21.851], [-15.466, 11.731, 21.851]]}, "notes_on_the_results": {"warnings": ["The first layer's atoms have moved sideways against one another by 0.7 Å in rms, so that layer has turned or rearranged under the rest of the film, and the results are for that structure. In PET-MAD this placing takes 0.47 J/m² to part, against a median of 0.47 for all 16.", "Relaxed from where they part, the two sides would give 0.67 J/m². The work to part is less, since a side lies lower when it's relaxed as it was first made."]}, "run_times": ["search of a film's placings with PET-MAD (120 atoms): 94 s on 16 vCPUs (AMD EPYC).", "r²SCAN+rVV10 relaxation of a slab, 5 runs (40 to 120 atoms): 38 to 205 s each on 16 vCPUs (AMD EPYC, Intel Xeon).", "r²SCAN+rVV10 levels of a slab (120 atoms): 56 s on 16 vCPUs (AMD EPYC)."]}